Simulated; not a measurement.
{"series": "Guests put into the same voids of amorphous TiN, in which only the guest changes", "guest": "Pd", "host": "amorphous TiN", "what": "One extra Pd atom, put in turn into each cell's roomiest void and the roomiest that lies 4.5 Å or more from that, and the lowest way that was found out of the place in which it comes to rest. That can be the site of a host atom, which it has pushed away. These are single hops, often uphill or with neighbours moving too, and not a path across the film.", "method": "Plane-wave PAW DFT in our DFT code, in neutral cells at the host's own lattice, with a Gaussian smearing of 0.1 eV and no vibrational terms. r²SCAN relaxed the atoms to about 0.025 eV/Å, and ran climbing-image elastic bands to 0.06, at the one k-point (¼, ¼, ¼) and without the program's default test that a top has only one unstable direction. Its energies are single points with a search for lower electronic states, on a shifted 2×2×2 mesh, with a smooth cutoff centred on 510 eV, and are extrapolated to no smearing. PBEsol and RPBE have the same structures, scaled to the host's volume in that functional, with no relaxation or search of their own, so a very low barrier can come out negative. They start from r²SCAN's state, or for a foreign guest from V to Ni afresh, with a moment on it.", "search": "The learned potential PET-MAD-S 1.6 let the guest fall, up to six times, to any lower state that it found within 2 Å or behind a barrier under 0.3 eV. It then pulled it in up to 16 directions until it rested in a well 2 Å or more away, and relaxed up to six of those paths. r²SCAN ran up to four of the lowest. From r²SCAN's start, another learned potential then made bands to up to 32 points around the guest, and r²SCAN ran up to three of the lowest. Where r²SCAN met a lower start, both searches proposed again from there, for up to six rounds in all. r²SCAN's lowest band from the last start that moves the guest 1.8 Å or more is given, with any that ends in a well preferred.", "definitions": "The solution energy is the cell's with the guest, less the host's and that of an atom of the guest's element. Where the host relaxed to a lower state once the guest was taken out, that state is the reference (host_settled_by_eV). The barrier is the path's top over its start, and the top over the element is the sum of those two. Any settling of the glass along the path counts in its top and end. An element's reference is its crystal, relaxed in each functional: face-centred cubic Pd (μB an atom: 0.4 in r²SCAN, 0.2 in PBEsol, 0.4 in RPBE, though the real metal is no magnet). A rate is (kT/h) exp(−barrier/kT), with that prefactor assumed, for a guest that is already at the start. It ignores the hop back, and so is no rate of diffusion. Neighbours lie within 0.45 Å of the sum of the two covalent radii. Charges and volumes are Bader's, and are null where the program warned of unstable basins at or beside the guest, and for Be, whose charges proved erratic. Moments are Hirshfeld's, and in a host that is otherwise no magnet a small one on the cell alone may be an artefact. atoms_near lists those within 3.6 Å of the guest, by their x, y and z from it in Å. band is at the one k-point, and gives each image's distance of the guest from its start in Å, and its energy in eV. Of the other bands, an unfinished one was usually stopped as too high, so its top is no saddle, and one to no well ends under 0.05 eV below its top. band's_warnings are the program's own codes. estimated_change_at_a_relaxed_volume_eV comes from the pressures and the bulk modulus, and isn't included in any value.", "lab_check": "This missed its check. It rests on three loose measurements of Cu's activation energy, with a mark of 25% on average. The last probably includes the energy of solution, and our mean top over the element is 58% under it. We found no value that we could use for amorphous Ta–N, Ta–Si–N, Ti–Si–N, W–N or a carbide. In 32 scored cases in metallic glasses the same barrier was on average 53% off, and too low in all. So these single hops' barriers and rates shouldn't be taken for those of long-range diffusion. No solution energy was checked.", "known_errors": "Sites differ, so in nitrides and carbides a case's mean solution energy has a standard error of about 0.24 eV (34% of its typical size), and its mean barrier one of 0.23 eV (18%). In other hosts those are 0.16 eV (26%) and 0.18 eV (16%). A missed path leaves a barrier too high, and a missed site leaves a solution energy too high and usually its barrier too low. A settling of the glass that no run exposed counts as binding, and leaves a solution energy too low. The later rounds of the search lowered the first round's top by over 0.1 eV in 161 of 791 voids. In 5% of hops the motion across the top is chiefly the host's, so the barrier of the guest's own step may differ. In 15 cases, a search twice as hard from another seed moved 90 solution energies by a mean of 0.24 eV (31% of their mean size): 22 down and 14 up by over 0.1 eV, and at worst by 2.0. It moved 88 barriers by a mean of 0.29 eV (22% of their mean size): 22 down and 24 up by over 0.1 eV, and at worst by 2.5. It moved those 15 cases' mean barriers by a mean of 0.16 eV (12% of their mean size). Going from the one k-point to the mesh moved 1309 barriers of voids and vacancies by a mean of 0.05 eV (5% of their mean size), and a 3×3×3 mesh then moved 16 voids' barriers by a mean of 0.02 eV (1% of their mean size). VASP's r²SCAN, on the same structures, differed from 23 barriers by a mean of 0.005 eV (0.5% of their mean size). The test of a top's order left 13 voids' barriers unchanged, 12 of them in metallic glasses. Three more, in trial cells of nitrides, gave no comparison, as the repeat found a lower start. No larger cell was tried.", "the_host": {"cells": "2 periodic cells with no surface, chosen from four or five for a low energy and no strong Bragg peak, though so small a cell can be partly ordered or demixed. Learned potentials quenched them from the melt (PET-MAD-S 1.6 at about 700 and 2000 K/ps), with springs to keep hot anions from pairing. The learned PET-MAD-S 1.6 annealed each briefly and kept whichever of 340 or more local disturbances, swaps of unlike atoms among them, lowered it, and r²SCAN relaxed it to about zero stress. Such a glass can still settle further, and a deposited film can be more porous, less pure or crystalline.", "atoms_in_a_cell": {"N": 60, "Ti": 60}, "in_r²SCAN_without_spin": {"density_g_cm3": 4.77, "one_cell's_rough_bulk_modulus_GPa": 200, "states_at_the_Fermi_level_per_eV_and_atom": 0.4, "mean_Bader_charges_e": {"N": -1.73, "Ti": 1.73}}}, "over_the_voids": {"solution_energy_eV": {"count": 3, "mean": {"PBEsol": -0.16, "RPBE": 0.25}, "r²SCAN's_standard_error": 0.22, "methods'_agreement_beyond_0.05_eV": {"on_each_member's_sign": {"agree": 1, "disagree": 1, "too_close_to_tell": 1}, "on_each_pair's_order": {"agree": 2, "disagree": 0, "too_close_to_tell": 1}}}, "barrier_eV": {"count": 3, "mean": {"r²SCAN": 2.14, "PBEsol": 2.28, "RPBE": 1.98}, "r²SCAN's_range": [2.35], "r²SCAN's_standard_error": 0.16, "methods'_agreement_beyond_0.05_eV": {"on_each_member's_sign": {"agree": 3, "disagree": 0}, "on_each_pair's_order": {"agree": 2, "disagree": 1}}}, "top_over_the_element_eV": {"count": 3, "mean": {"r²SCAN": 2.25, "PBEsol": 2.11, "RPBE": 2.23}, "r²SCAN's_range": [2.16], "r²SCAN's_standard_error": 0.06, "methods'_agreement_beyond_0.05_eV": {"on_each_member's_sign": {"agree": 3, "disagree": 0}, "on_each_pair's_order": {"agree": 2, "disagree": 0, "too_close_to_tell": 1}}}}, "voids": [{"cell": 1, "solution_energy_eV": {"PBEsol": 0.22, "RPBE": 0.62}, "barrier_eV": {"PBEsol": 2.03, "RPBE": 1.73}, "top_over_the_element_eV": {"PBEsol": 2.25, "RPBE": 2.36}, "end_over_start_eV": {"PBEsol": 1.22, "RPBE": 1.02}, "log10_of_the_hop's_rate_per_s": {"100 °C": {"r²SCAN": -11.7, "PBEsol": -14.5, "RPBE": -10.5, "spread": 4.0}, "400 °C": {"r²SCAN": -0.5, "PBEsol": -2.0, "RPBE": 0.2, "spread": 2.2}}, "in_r²SCAN": {"start's_distance_from_the_void_Å": 0.4, "at_the_start": {"neighbours": {"N": {"count": 3, "shortest_Å": 2.13, "mean_Å": 2.14}, "Ti": {"count": 9, "shortest_Å": 2.51, "mean_Å": 2.84}}, "charge_e": -0.3, "volume_Å³": 17.3, "moment_μB": 0.0}, "host_atoms_displaced_over_1_Å_at_the_start": {}, "rise_in_the_cell's_pressure_on_insertion_GPa": 1.37, "estimated_change_at_a_relaxed_volume_eV": {"solution_energy": -0.04, "barrier": -0.06}, "at_the_top": {"neighbours": {"N": {"count": 4, "shortest_Å": 2.15, "mean_Å": 2.37}, "Ti": {"count": 8, "shortest_Å": 2.39, "mean_Å": 2.79}}, "charge_e": -0.22, "volume_Å³": 16.2, "moment_μB": 0.0}, "moving_most_across_the_top": "the guest", "at_the_end": {"neighbours": {"N": {"count": 3, "shortest_Å": 2.15, "mean_Å": 2.2}, "Ti": {"count": 8, "shortest_Å": 2.46, "mean_Å": 2.75}}, "charge_e": -0.48, "volume_Å³": 18.3, "moment_μB": 0.0}, "jump_Å": 2.53, "neighbours_left_behind": 7, "other_atoms_that_moved_over_1_Å": ["N 1.2"], "band": [[0.0, 0.0], [0.1, 0.04], [0.4, 0.15], [0.8, 0.71], [1.2, 1.38], [1.7, 1.72], [2.2, 1.41], [2.4, 1.12], [2.5, 0.94]], "other_bands'_tops_eV": ["1.72", "2.13", "2.48 (unfinished)", "3.27 (unfinished)"], "moved_with_spin": false, "rise_in_the_cell's_pressure_from_start_to_top_GPa": 0.85}}, {"cell": 1, "no_barrier": "The cell has largely crystallised around this guest, so this place gives no value."}, {"cell": 2, "doubts": ["Some of these results are doubtful; see the notes after them."], "solution_energy_eV": {"PBEsol": -0.35, "RPBE": 0.1}, "barrier_eV": {"r²SCAN": 2.35, "PBEsol": 2.5, "RPBE": 2.06}, "top_over_the_element_eV": {"r²SCAN": 2.23, "PBEsol": 2.15, "RPBE": 2.16}, "end_over_start_eV": {"r²SCAN": 1.75, "PBEsol": 1.76, "RPBE": 1.57}, "log10_of_the_hop's_rate_per_s": {"100 °C": {"r²SCAN": -18.8, "PBEsol": -20.8, "RPBE": -14.9, "spread": 5.9}, "400 °C": {"r²SCAN": -4.4, "PBEsol": -5.5, "RPBE": -2.3, "spread": 3.2}}, "host_settled_by_eV": {"r²SCAN": 0.51}, "in_r²SCAN": {"start's_distance_from_the_void_Å": 0.7, "at_the_start": {"neighbours": {"N": {"count": 2, "shortest_Å": 2.09, "mean_Å": 2.11}, "Ti": {"count": 8, "shortest_Å": 2.61, "mean_Å": 2.9}}, "charge_e": -0.44, "volume_Å³": 19.5, "moment_μB": 0.0, "cell's_moment_μB": 0.4}, "host_atoms_displaced_over_1_Å_at_the_start": {"Ti": 1}, "rise_in_the_cell's_pressure_on_insertion_GPa": 0.54, "estimated_change_at_a_relaxed_volume_eV": {"solution_energy": -0.03, "barrier": -0.3}, "at_the_top": {"neighbours": {"N": {"count": 2, "shortest_Å": 2.05, "mean_Å": 2.13}, "Ti": {"count": 8, "shortest_Å": 2.38, "mean_Å": 2.91}}, "charge_e": -0.07, "volume_Å³": 18.3, "moment_μB": 0.0}, "moving_most_across_the_top": "the guest", "at_the_end": {"neighbours": {"N": {"count": 2, "shortest_Å": 2.03, "mean_Å": 2.07}, "Ti": {"count": 8, "shortest_Å": 2.41, "mean_Å": 2.86}}, "charge_e": -0.1, "volume_Å³": 16.5, "moment_μB": 0.0}, "jump_Å": 3.56, "neighbours_left_behind": 8, "other_atoms_that_moved_over_1_Å": [], "band": [[0.0, 0.0], [0.1, 0.32], [0.3, 0.43], [0.8, 0.67], [1.0, 0.94], [1.5, 1.43], [2.0, 2.02], [2.6, 2.34], [3.0, 2.24], [3.4, 1.99], [3.6, 1.71]], "other_bands'_tops_eV": ["2.34", "2.58", "2.98 (unfinished)"], "proposed_paths_that_gave_no_band": 1, "moved_with_spin": false, "rise_in_the_cell's_pressure_from_start_to_top_GPa": 2.54}, "notes_on_the_results": {"doubts": ["The host settled by 0.5 eV around this guest, so its cell is no longer quite the one that other guests met."]}}, {"cell": 2, "took_the_site_of_a_host_atom": "Ti", "doubts": ["Some of these results are doubtful; see the notes after them."], "solution_energy_eV": {"r²SCAN": -0.08, "PBEsol": -0.36, "RPBE": 0.04}, "barrier_eV": {"r²SCAN": 2.24, "PBEsol": 2.3, "RPBE": 2.13}, "top_over_the_element_eV": {"r²SCAN": 2.16, "PBEsol": 1.94, "RPBE": 2.17}, "end_over_start_eV": {"r²SCAN": 1.14, "PBEsol": 1.26, "RPBE": 1.11}, "log10_of_the_hop's_rate_per_s": {"100 °C": {"r²SCAN": -17.4, "PBEsol": -18.2, "RPBE": -15.9, "spread": 2.3}, "400 °C": {"r²SCAN": -3.6, "PBEsol": -4.1, "RPBE": -2.8, "spread": 1.3}}, "host_settled_by_eV": {"r²SCAN": 1.42}, "in_r²SCAN": {"start's_distance_from_the_void_Å": 3.3, "at_the_start": {"neighbours": {"N": {"count": 2, "shortest_Å": 2.22, "mean_Å": 2.24}, "Ti": {"count": 10, "shortest_Å": 2.57, "mean_Å": 2.93}}, "charge_e": -0.57, "volume_Å³": 19.1, "moment_μB": 0.0, "atoms_near": "N 0.89 1.94 -0.61; N -1.59 -1.40 -0.75; Ti 1.25 -1.95 -1.12; Ti -0.79 2.43 0.73; N -2.12 0.95 1.36; Ti 1.58 -1.24 1.87; Ti -1.14 -2.42 0.88; Ti 2.18 1.50 0.97; Ti -1.72 -0.18 -2.36; Ti 2.25 0.91 -1.67; N -0.27 -1.47 2.66; Ti -0.92 0.49 2.92; N 1.68 -0.69 -2.53; N 0.85 -2.94 0.74; N -1.74 2.10 -1.58; Ti -3.09 1.28 -0.36; N 0.37 2.25 2.49; Ti -0.01 2.34 -2.45"}, "host_atoms_displaced_over_1_Å_at_the_start": {"N": 4, "Ti": 5}, "rise_in_the_cell's_pressure_on_insertion_GPa": 0.65, "estimated_change_at_a_relaxed_volume_eV": {"solution_energy": -0.01, "barrier": -0.06}, "at_the_top": {"neighbours": {"N": {"count": 2, "shortest_Å": 2.01, "mean_Å": 2.1}, "Ti": {"count": 7, "shortest_Å": 2.35, "mean_Å": 2.79}}, "charge_e": -0.45, "volume_Å³": 19.3, "moment_μB": 0.0}, "moving_most_across_the_top": "the guest", "at_the_end": {"neighbours": {"N": {"count": 3, "shortest_Å": 2.13, "mean_Å": 2.29}, "Ti": {"count": 8, "shortest_Å": 2.48, "mean_Å": 2.77}}, "charge_e": -0.37, "volume_Å³": 17.5, "moment_μB": 0.0}, "jump_Å": 3.51, "neighbours_left_behind": 8, "other_atoms_that_moved_over_1_Å": [], "band": [[0.0, 0.0], [0.3, 0.24], [0.8, 0.53], [1.3, 0.7], [1.8, 1.5], [2.3, 2.21], [2.8, 1.77], [3.1, 1.42], [3.4, 1.29], [3.5, 1.18]], "other_bands'_tops_eV": ["2.21", "2.90", "2.85 (unfinished)", "4.38 (unfinished)"], "moved_with_spin": false, "rise_in_the_cell's_pressure_from_start_to_top_GPa": 1.13}, "notes_on_the_results": {"doubts": ["The host settled by 1.4 eV around this guest, so its cell is no longer quite the one that other guests met."]}}], "run_times": ["a search for paths on the learned potential PET-MAD-S 1.6 (121 atoms): 8,247 s on 16 vCPUs (AMD EPYC).", "r²SCAN relaxations and elastic bands in our DFT code, for a guest in a void, 4 runs (121 atoms): 941 to 1,356 s each on 16 vCPUs (AMD EPYC 9755, Intel Xeon 6975P-C).", "searches for saddles and their ends with a learned potential, and not DFT, 9 runs (121 atoms): 28 to 120 s each on one shared H100.", "r²SCAN relaxations and elastic bands in our DFT code, for a guest in a void, 11 runs (121 atoms): 39 to 90 s each on one H100.", "searches for lower electronic states, and single points in r²SCAN, PBEsol and RPBE, in our DFT code, 7 runs (120 to 121 atoms): 32 to 109 s each on one H100.", "a search for paths on the learned potential PET-MAD-S 1.6, 2 runs (121 atoms): 1,710 to 2,337 s each on 4 vCPUs (AMD EPYC, Intel Xeon).", "r²SCAN relaxation of an element's crystal in our DFT code (1 atoms): 9 s on 8 vCPUs (AMD EPYC).", "PBEsol relaxation of an element's crystal in our DFT code (1 atoms): 9 s on 8 vCPUs (AMD EPYC).", "RPBE relaxation of an element's crystal in our DFT code (1 atoms): 8 s on 8 vCPUs (AMD EPYC).", "searches for lower electronic states, and single points in r²SCAN, PBEsol and RPBE, in our DFT code, 2 runs (120 atoms): 33 to 42 s each on one H200."]}